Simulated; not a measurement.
{"formula": "C16H12O2S", "space_group": "P-1", "property": "refractive index and optical absorption", "method": {"name": "r²SCAN+rVV10 by independent particles, moved to HSE06's gap, without excitons, local fields, phonons or spin–orbit coupling", "program": "dft", "known_error": "In our tests on three crystals of molecules or rare-gas atoms the refractive index was 6 to 9% too high, partly because their relaxed cells are denser than the measured ones."}, "notes": ["Local fields, which are strong in a molecule or a molecular ion, would lower the index most along its bonds, and can halve the birefringence, though they hardly changed a carbonate's.", "The onsets rest on HSE06's gap, which is too narrow in such crystals, and leave out excitons, which lower a real edge and so take back much of that error, or reverse it. In our two tests, that gap lay 0.3 and 0.4 eV above the measured edge of absorption.", "Coordinates of k are in the reciprocal axes of the conventional cell.", "The remaining notes are on the crystal's structure and ground state.", "In a crystal of molecules, the gap in r²SCAN+rVV10 was typically 35 to 45% narrower than by G₀W₀ in our tests."], "structure": {"cell": {"a": 7.509, "b": 9.372, "c": 9.352, "alpha": 86.83, "beta": 75.39, "gamma": 70.28}, "sites": [["C", "2i", 0.0133, 0.0715, 0.2965], ["C", "2i", 0.0588, 0.2642, 0.4907], ["C", "2i", 0.1171, 0.6973, 0.5501], ["C", "2i", 0.137, 0.7945, 0.6477], ["C", "2i", 0.1868, 0.0341, 0.3395], ["C", "2i", 0.2092, 0.1305, 0.4363], ["C", "2i", 0.2052, 0.5447, 0.157], ["C", "2i", 0.2176, 0.6876, 0.1449], ["C", "2i", 0.2317, 0.3061, 0.0455], ["C", "2i", 0.2415, 0.4542, 0.0304], ["C", "2i", 0.2646, 0.7466, 1.0048], ["C", "2i", 0.2712, 0.2154, 0.9235], ["C", "2i", 0.2935, 0.5107, 0.886], ["C", "2i", 0.3019, 0.6607, 0.8788], ["C", "2i", 0.3237, 0.2702, 0.7815], ["C", "2i", 0.3357, 0.4135, 0.7624], ["H", "2i", -0.0087, -0.0018, 0.2219], ["H", "2i", 0.0789, 0.3382, 0.5658], ["H", "2i", 0.1712, 0.4964, 0.2644], ["H", "2i", 0.1923, 0.7545, 0.2432], ["H", "2i", 0.1944, 0.2656, 0.1561], ["H", "2i", 0.2373, 0.5954, 0.505], ["H", "2i", 0.2757, 0.8591, 0.994], ["H", "2i", 0.2647, 0.1015, 0.9345], ["H", "2i", 0.3058, 0.9307, 0.2969], ["H", "2i", 0.3458, 0.1016, 0.4679], ["H", "2i", 0.3572, 0.1973, 0.6854], ["H", "2i", 0.3835, 0.4492, 0.6519], ["O", "2i", 0.3715, 0.8933, 0.7422], ["O", "2i", 0.4883, 0.3544, 0.3978], ["S", "2i", 0.3534, 0.7506, 0.7088]], "relaxed_in": "r²SCAN+rVV10", "starting_structure": "a measured one from the Crystallography Open Database"}, "values": {"refractive_index_at_long_wavelengths": 1.88, "electronic_permittivity": 3.52, "refractive_index_at_589_nm": 1.95, "refractive_index_at_589_nm_by_polarisation": {"nearly perpendicular to the bc plane": 1.75, "at 35° from c": 1.94, "at 32° from b": 2.15}, "birefringence_at_long_wavelengths": 0.342, "birefringence_at_589_nm": 0.399, "abbe_number": 14, "onset_of_direct_absorption_at_1_per_μm_eV": 3.56, "onset_above_band_gap_eV": 0.12, "onset_of_direct_absorption_at_10_per_μm_eV": 3.56, "direct_absorption_at_589_nm_per_μm": 0, "efficiency_of_an_ideal_solar_cell_0.5_μm_thick_by_direct_absorption_percent": 1.0}, "ground_state": {"method": "r²SCAN+rVV10", "program": "dft", "energy_above_hull_meV_per_atom": 203, "magnetic_order": "none"}, "notes_on_the_results": {"notes": ["Every transition is moved up by 0.65 eV, which makes the least direct gap 3.56 eV, as in HSE06. The band gap in HSE06 is 3.45 eV, and without phonons nothing is absorbed between the two.", "The transition across r²SCAN+rVV10's least direct gap, at a point near k = (0.18, 0.27, 0.07), is weak: its Kane energy 2|p|²/m is 0.42 eV, as a mean over polarisations. The first transition at that point whose mean Kane energy is 1 eV or more lies 1.04 eV higher. But absorption is strong just above that gap, so the transition across the least direct gap doesn't describe the edge.", "Some polarisation reaches 1 per μm at 3.56 eV, and at 4.49 eV all of them do, a spread of 0.92 eV. The first polarisation lies at 44° from c and the last at 35° from c, 36° apart.", "Up to 11 eV, the mean ε₂, smoothed by 0.1 eV, has 5 peaks, of which the lowest in energy and the most prominent are 1.7 at 4.2 eV, 4.8 at 4.9 eV, 5.3 at 5.8 eV and 1.1 at 7.6 eV.", "The remaining notes are on the crystal's structure and ground state.", "Its volume ends 7% smaller than in the measured structure from which it began. The calculation leaves out thermal and zero-point expansion."]}, "run_times": {"this_property": ["HSE06 single point with band energies (62 atoms, 18 k-points, bands at 7 k-points): 56 s on 32 vCPUs (Intel Xeon).", "r²SCAN+rVV10 single point with independent-particle optics (62 atoms, 36 k-points, 241 bands, k·p interpolation between the k-points): 49 s on 16 vCPUs (Intel Xeon).", "r²SCAN+rVV10 single point with independent-particle optics (62 atoms, 36 k-points, 1 k-point for the optics, 86 empty bands): 40 s on 16 vCPUs (Intel Xeon).", "Together these used 54 vCPU-minutes."]}}